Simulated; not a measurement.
{"formula": "LaYAu2Si2", "space_group": "P-3m1", "property": "electric field gradients and quadrupole couplings", "method": {"name": "r²SCAN", "program": "dft", "known_error": "These runs use's own PAW data, which differ from the ground state's."}, "notes": ["The gradients are for atoms at rest. Vzz is the tensor's principal value of largest size. A coupling is the size of eQVzz/h, for the isotope's tabulated quadrupole moment Q (Stone, IAEA, INDC(NDS)-0833, 2021).", "Spin–orbit coupling is left out, which can move the gradients at and beside Au. In our tests it moved some heavy elements' by next to nothing, and Bi's in Bi₂Se₃ by over half."], "caution": "Some of these results are doubtful; see the notes after them.", "values": {"sites": {"La": {"Vzz_1e21_V_per_m2": -1.63, "asymmetry": 0.0, "isotope": "139La", "quadrupole_coupling_size_MHz": 8.1, "highest_NQR_line_MHz": 1.73}, "Y": {"Vzz_1e21_V_per_m2": -0.73, "asymmetry": 0.0}, "Au": {"Vzz_1e21_V_per_m2": 42.9, "asymmetry": 0.0, "Vzz_axis": "along c", "isotope": "197Au", "quadrupole_coupling_size_MHz": 568, "highest_NQR_line_MHz": 284}, "Si": {"Vzz_1e21_V_per_m2": -1.28, "asymmetry": 0.0}}}, "structure": {"cell": {"a": 4.315, "c": 8.172}, "sites": [["La", "1a", 0, 0, 0], ["Y", "1b", 0, 0, 0.5], ["Au", "2d", "1/3", "2/3", 0.2715], ["Si", "2d", "1/3", "2/3", 0.7428]], "relaxed_in": "r²SCAN", "starting_structure": "a calculated one from the Open Quantum Materials Database"}, "ground_state": {"method": "r²SCAN", "program": "dft", "energy_above_hull_meV_per_atom": 0, "magnetic_order": "none"}, "notes_on_the_results": {"notes": ["By Löwdin's projections in the DFT code, Au's d orbitals hold 9.53 electrons, and dxy + dx²−y² − (dxz + dyz)/2 − dz² is −0.08, with z along the axis of Vzz. These counts move charge from anions to cations, so they compare only between sites with like neighbours, and to about 0.03 electron. A positive imbalance makes Vzz more positive, but uneven p orbitals, which aren't counted, often outweigh it.", "The gradient at Au is less sure than the known error says. Those of linear gold(I) were 11 to 38% too small, and those of square-planar gold(III) up to 1.9 mm/s off, most of all where the measured one is near zero.", "At La, Y and Si, a coarser mesh of k-points may change the gradient by up to a quarter, or by 0.04 × 10²¹ V/m² where it is small.", "The remaining notes are on the crystal's structure and ground state.", "The crystal's relaxation began in space group P3m1 with 6 atoms in the primitive cell, and ended within 0.03 Å of the higher symmetry of space group P-3m1."]}, "run_times": {"this_property": ["r²SCAN single point with electric field gradients (6 atoms, 3,630 k-points): 68 s on 4 vCPUs (Intel Xeon).", "r²SCAN single point with electric field gradients on a coarser k-mesh as a check (6 atoms, 1,800 k-points): 68 s on 4 vCPUs (Intel Xeon).", "r²SCAN single point (6 atoms, 882 k-points): 27 s on 4 vCPUs (AMD EPYC).", "Together these used 11 vCPU-minutes."]}}